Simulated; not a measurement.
{"formula": "BiVO3", "space_group": "P2_1/c", "property": "magnetic ordering temperature, exchange couplings and magnons", "method": {"name": "r²SCAN+U (U = 1 eV on V) fit to collinear orders' energies, with a classical Monte Carlo", "program": "The DFT code and UppASD 6.0.2", "known_error": "On oxides and fluorides with a U it was mostly too low, and came within a quarter of the measured ordering temperature for 7 of 9 in our first test but only 1 of 11 in a second, where it gave 0.1 to 2 times the measured one, and it was far too high for a ferromagnetic iodide."}, "notes": ["These values belong to the calculated collinear order, which may well not be the real one, and another order would have others.", "The couplings are from the energies of collinear orders, with the relaxed crystal held. 24 runs were made, in cells of up to 40 atoms. The k-meshes have 24 to 36 points.", "The model leaves out anisotropy, which can hold a collinear order against a small gain.", "The Curie–Weiss temperature is much rougher than an ordering temperature, and can have the wrong sign where couplings compete.", "A coupling's neighbours are the number of such pairs that an atom of its first site has, on average.", "With the same couplings, quantum spins S would have mean-field and Curie–Weiss temperatures (S + 1)/S times as large as these classical ones.", "With a U the couplings and magnons may still be too strong. Classical spins order too low, which can hide that in the temperature.", "An element's sites are numbered as they come in the structure.", "The values leave out spin–orbit coupling.", "The remaining notes are on the crystal's structure and ground state.", "In our tests on oxides, the gap in r²SCAN with a U missed measured ones by 0.5 eV on average, and was about as often too wide as too narrow.", "r²SCAN+U can choose the wrong magnetic order, or give one to a crystal that really has none.", "With a U, an order of the d orbitals can distort a crystal far more than it really does."], "caution": "Some of these results are doubtful; see the notes after them.", "values": {"neel_temperature_K": null, "mean_field_temperature_K": null, "curie_weiss_temperature_K": 33, "model_keeps_the_order": false, "magnon_bandwidth_meV": null, "mean_spins_with_what_they_induce_μB": {"V2": 2.0, "V1": 2.0}, "chief_couplings": [{"pair": "V2–V1", "distance_Å": 3.91, "neighbours": 2, "spins": "parallel", "J_meV": 4.37}, {"pair": "V2–V1", "distance_Å": 3.91, "neighbours": 2, "spins": "parallel", "J_meV": 0.31}, {"pair": "V2–V2", "distance_Å": 5.44, "neighbours": 2, "spins": "parallel", "J_meV": -0.92}, {"pair": "V2–V2", "distance_Å": 5.54, "neighbours": 4, "spins": "opposed", "J_meV": 0.39}, {"pair": "V2–V2", "distance_Å": 5.56, "neighbours": 4, "spins": "opposed", "J_meV": 0.1}, {"pair": "V2–V2", "distance_Å": 5.61, "neighbours": 2, "spins": "parallel", "J_meV": -1.03}, {"pair": "V2–V2", "distance_Å": 7.81, "neighbours": 2, "spins": "parallel", "J_meV": 0.82}, {"pair": "V2–V2", "distance_Å": 7.88, "neighbours": 2, "spins": "parallel", "J_meV": 0.39}, {"pair": "V1–V1", "distance_Å": 5.44, "neighbours": 2, "spins": "parallel", "J_meV": 0.46}, {"pair": "V1–V1", "distance_Å": 5.54, "neighbours": 4, "spins": "opposed", "J_meV": -0.64}, {"pair": "V1–V1", "distance_Å": 5.56, "neighbours": 4, "spins": "opposed", "J_meV": -0.62}, {"pair": "V1–V1", "distance_Å": 5.61, "neighbours": 2, "spins": "parallel", "J_meV": 0.39}, {"pair": "V1–V1", "distance_Å": 7.81, "neighbours": 2, "spins": "parallel", "J_meV": 0.59}]}, "structure": {"cell": {"a": 5.436, "b": 5.613, "c": 9.547, "beta": 124.39}, "sites": [["Bi", "4e", 0.2383, 0.0453, 0.7451], ["V", "2a", 0, 0, 0], ["V", "2d", 0.5, 0, 0.5], ["O", "4e", 0.1417, 0.2005, 0.4566], ["O", "4e", 0.2569, 0.7025, 0.4539], ["O", "4e", 0.3513, 0.0267, 0.2553]], "relaxed_in": "r²SCAN+U (U = 1 eV on V)", "starting_structure": "a calculated one from the Materials Project"}, "ground_state": {"method": "r²SCAN+U", "program": "dft", "energy_above_hull_meV_per_atom": 57, "magnetic_order": "antiferromagnetic"}, "notes_on_the_results": {"notes": ["They are fitted to E = −Σ J e·e over pairs of unit vectors, so a positive J favours parallel spins. There are 16 couplings, out to 7.9 Å, which take in those of longer bonds. Of the couplings, 3 are too small to tell from none, and taken as none. The fit has no separate term for 4 bonds within that reach. The fit misses the energies by 0.10 meV per spin, where those energies span 11 meV per spin.", "All of one atom's couplings add up to: V2 +5.91, V1 +17.3 meV. In such a sum each counts as positive where it favours this order. In the model, parallel spins lie 1.5 meV per spin above this order, with the structure held.", "Cooled in UppASD, the model ends in a spiral or canted state, 0.43 meV per spin below this order. That gain is 6.8% of the cooled state's energy. In that state the V2–V1 pairs at 3.91 Å that are parallel in this order have a mean cosine of +0.52, and the V2–V2 pairs at 5.61 Å that are parallel in this order have a mean cosine of −0.32.", "In a classical Monte Carlo (UppASD) the cooled state orders at 30 K, against 51 K in mean field. Since that state isn't the collinear order that was calculated, neither of its temperatures is given as a value.", "The remaining notes are on the crystal's structure and ground state.", "The crystal's relaxation began in space group Pnma with 20 atoms in the primitive cell, and didn't keep that symmetry.", "Another structure of this formula, one built by analogy with a form of BiCrO₃, in space group C2/c, lies 9 meV per atom below the crystal."]}, "run_times": {"this_property": ["r²SCAN+U single point, 22 runs (spin-polarised): from 12 s (20 atoms, 36 k-points) to 1.8 min (40 atoms, 3×3×3 k-mesh) on 16 vCPUs, summing to 17 min.", "r²SCAN+U single point, 2 runs (20 atoms, 36 k-points, spin-polarised): 44 to 55 s each on 4 vCPUs (AMD EPYC).", "UppASD, classical Heisenberg Monte Carlo temperature scan with the model's ground state (4 spins and 38 couplings per cell, supercells of some thousands of spins): 34 s on 16 vCPUs (AMD EPYC).", "Together these used 4.7 vCPU-hours."]}}